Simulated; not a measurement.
{"formula": "Na6CoSe4", "space_group": "P6_3mc", "property": "orbital make-up of the electronic states", "method": {"name": "r²SCAN, with Löwdin's projections of the states", "program": "our DFT code", "known_error": "In our tests on 61 crystals, our DFT code and VASP agreed within 0.05 eV on a centre and 1 point on a share nine times in ten, but another choice of orbitals often changes a share by 10 to 60% of itself, and typically moves a centre by 0.1 eV, or by 0.3 for an early metal's d and 0.7 for a metal's p."}, "notes": ["Our DFT code projects the states on free atoms' orbitals, made orthogonal by Löwdin's method, and our own script averages over energy, so counts and shares are approximate.", "A shell's centre is the mean energy of the middle 80% of its filled states, over all its element's atoms, and its marks are the means around their 10% and 90% points. Its count includes its share of the bonds, so a formally empty shell has one too.", "Energies are from the valence-band top, and states are counted down to −12 eV, or −17 for Se 4p. A shell may have gaps between its marks, so its centre is a mean and needn't be a level. Weight in a distant band can pull a mark far out, and the centre too.", "The shares of the highest filled and the lowest empty state are means over any states that are degenerate with them. Those within 0.3 eV can differ, since a flatter band nearby can outweigh that state.", "The rest of the states lies in shells that aren't named, such as most elements' outer s, or in no orbital, as between the atoms. Most metals' empty p shells aren't projected on, so their neighbours' counts and shares take in part of that weight.", "These states are calculated without spin–orbit coupling, which would split Se 4p.", "The remaining notes are on the crystal's structure and ground state.", "r²SCAN can choose the wrong magnetic order, or give one to a crystal that really has none."], "caution": "The crystal's structure or ground state is in some doubt; see the notes after the results.", "values": {"filled_shells": {"Co 3d": {"electrons_per_atom": 7.5, "centre_eV": -2.13, "lower_mark_eV": -3.7, "upper_mark_eV": -0.1}, "Se 4p": {"electrons_per_atom": 5.3, "centre_eV": -1.75, "lower_mark_eV": -3.2, "upper_mark_eV": -0.6}}, "shares_within_0.3_eV_of_the_valence_band_top_percent": {"Co 3d": 63, "Se 4p": 34, "the rest": 3}, "shares_within_0.3_eV_of_the_conduction_band_bottom_percent": {"Co 3d": 73, "Se 4p": 15, "the rest": 11}, "shares_of_the_highest_filled_state_percent": {"Co 3d": 64, "Se 4p": 34, "the rest": 2}, "shares_of_the_lowest_empty_state_percent": {"Co 3d": 74, "Se 4p": 9, "the rest": 17}}, "structure": {"cell": {"a": 9.256, "c": 7.134}, "sites": [["Na", "6c", 0.1482, 0.8518, 0], ["Na", "6c", 0.471, 0.529, 0.3265], ["Co", "2b", "1/3", "2/3", 0.71], ["Se", "2b", "1/3", "2/3", 0.0527], ["Se", "6c", 0.1884, 0.8116, 0.6021]], "relaxed_in": "r²SCAN", "starting_structure": "a calculated one from the Materials Project"}, "ground_state": {"method": "r²SCAN", "program": "our DFT code", "energy_above_hull_meV_per_atom": 0, "magnetic_order": "antiferromagnetic"}, "notes_on_the_results": {"notes": ["The remaining notes are on the crystal's structure and ground state.", "Without a U, the gap in r²SCAN of a compound with moments on an open d shell can be several times too narrow."]}, "run_times": {"this_property": ["Our DFT code, r²SCAN single point with density of states (22 atoms, 36 k-points, 392-point k-mesh for the density of states, spin-polarised): 2.3 min on 16 vCPUs (AMD EPYC)."]}}